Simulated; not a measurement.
{"formula": "Hf3GeO8", "space_group": "P-43m", "property": "thermal expansion", "method": {"name": "the quasi-harmonic approximation to first order (Grüneisen's relation), by finite displacements in r²SCAN", "program": "The DFT code for the forces and stresses, with our own scripts for the phonons and their sums", "known_error": "In our test of r²SCAN on 31 insulators without moments, mostly simple and all bonded in three dimensions, the mean coefficient near 300 K was typically 9% from the measured one, and nine in ten were within 20%."}, "notes": ["The phonons are frozen waves at 2 special wavevectors, in supercells of up to 24 atoms, with the crystal pulled and pushed by up to 0.8%.", "The modes and the stiffness are kept as at 0 K, so above 300 K a real crystal's coefficient usually rises further than these do.", "The full quasi-harmonic approximation, which lets the crystal soften as it swells and here, as a simplification, takes each frequency as a straight line in the strain, tends to overshoot in insulators.", "In our test, a finer set of wavevectors typically moved the Grüneisen parameter of a group of modes by under 0.1, but by up to 0.4, and its mean frequency by up to 6%.", "The listed modes are at the volume of 0 K, and their Grüneisen parameters are for pressure from all sides. A single mode's is less sure than a group's, above all at a low frequency.", "Left out are defects, melting and other changes of phase, and any anharmonicity beyond the modes' shift with strain.", "A mean coefficient is over the directions, and at one temperature unless a range is named. The bulk moduli are Reuss's bound. Those at 0 and 300 K are the static lattice's at those temperatures' volumes, so they have only the softening that comes from swelling. The modes are grouped by frequency, and their Grüneisen parameters are weighted by heat capacity. Those, the thermal pressures and any compliances are at the volume of 0 K with zero-point motion, and the mean coefficient is the thermal pressure over three times the modulus there.", "The values leave out spin–orbit coupling.", "The remaining notes are on the crystal's structure and ground state.", "The gap in r²SCAN is typically 20 to 30% too narrow, by our tests."], "structure": {"cell": {"a": 5.036}, "sites": [["Hf", "3c", 0, 0.5, 0.5], ["Ge", "1a", 0, 0, 0], ["O", "4e", 0.2043, 0.2043, 0.2043], ["O", "4e", 0.6997, 0.6997, 0.6997]], "relaxed_in": "r²SCAN", "starting_structure": "a calculated one from the Alexandria database"}, "values": {"mean_linear_expansion_at_300_K_1e-6_per_K": 6.1, "mean_linear_expansion_by_temperature_1e-6_per_K": {"100 K": 2.7, "200 K": 4.9, "300 K": 6.1, "400 K": 6.8, "500 K": 7.2, "700 K": 7.6, "1000 K": 7.8, "1300 K": 7.9}, "mean_linear_expansion_from_300_to_1000_K_1e-6_per_K": 7.3, "fully_quasi_harmonic_expansion_at_300_K_1e-6_per_K": 6.3, "mean_gruneisen_parameter_at_300_K": 1.57, "mean_frequency_by_third_of_the_modes_cm-1": {"lowest": 160, "middle": 357, "highest": 646}, "gruneisen_parameter_by_third_of_the_modes": {"lowest": 1.9, "middle": 1.1, "highest": 1.5}, "part_of_mean_expansion_by_third_of_the_modes_1e-6_per_K": {"lowest": 3.3, "middle": 1.5, "highest": 1.3}, "thermal_pressure_at_300_K_MPa_per_K": 4.5, "zero_point_swelling_percent_of_volume": 0.62, "volume_at_300_K_Å3_per_atom": 10.75, "density_at_300_K_g_per_cm3": 9.48, "static_bulk_modulus_GPa": 248, "bulk_modulus_at_0_K_GPa": 243, "bulk_modulus_at_300_K_GPa": 241, "heat_capacity_at_constant_pressure_at_300_K_J_per_K_mol_atoms": 18.5, "specific_heat_at_300_K_J_per_g_K": 0.302, "calculated_wavevectors": [{"at": "X", "percent_of_zone": 50.0, "modes_as_cm-1_and_gruneisen_parameter": [[71, 3.2], [71, 3.2], [107, 3.5], [113, 1.5], [113, 1.5], [175, 1.45], [177, 1.11], [198, 1.47], [198, 1.47], [223, 1.33], [227, 2.08], [227, 2.08], [228, 2.97], [233, 0.38], [233, 0.38], [315, 1.7], [315, 1.7], [320, 2.08], [329, 0.62], [373, 1.15], [377, 0.69], [474, 1.03], [474, 1.03], [502, 0.82], [538, 1.82], [538, 1.82], [546, 1.91], [546, 1.91], [582, 1.65], [649, 1.46], [681, 1.38], [692, 1.23], [739, 1.21], [739, 1.21], [770, 1.13], [780, 1.08]]}, {"at": "M", "percent_of_zone": 50.0, "modes_as_cm-1_and_gruneisen_parameter": [[99, 2.5], [106, 2.3], [114, 1.5], [114, 1.5], [150, 2.0], [150, 2.0], [158, 1.2], [182, 1.93], [194, 1.57], [226, 1.62], [226, 1.62], [229, 1.6], [256, 0.47], [256, 0.47], [317, 0.18], [320, 2.0], [320, 2.0], [330, 1.79], [339, 1.82], [389, 1.37], [392, 0.65], [481, 1.07], [481, 1.07], [505, 0.71], [542, 2.0], [552, 1.96], [555, 1.7], [555, 1.7], [580, 1.58], [615, 1.48], [615, 1.48], [646, 1.51], [745, 1.14], [756, 1.09], [776, 1.15], [776, 1.15]]}]}, "ground_state": {"method": "r²SCAN", "program": "dft", "energy_above_hull_meV_per_atom": 13, "magnetic_order": "none"}, "notes_on_the_results": {"notes": ["The wavevectors were chosen by the learned potentials PET-OMAD and PET-MAD, which give 6.5 and 5.9 × 10⁻⁶/K for the mean coefficient at 300 K, on structures that the potentials relaxed and DFT didn't. In our tests such a set typically missed a denser one's mean coefficient by 1%, and one time in ten by 4%.", "No mode at these wavevectors has a negative Grüneisen parameter.", "In DFT the crystal has no imaginary mode at the wavevectors that were calculated for these numbers, near the volume that zero-point motion gives it. It is stable throughout the zone in the learned potentials PET-OMAD, PET-MAD and PET-OMat, on structures that the potentials relaxed and DFT didn't.", "A separate calculation of its harmonic spectrum, by frozen waves, found no imaginary mode at its own wavevectors."]}, "run_times": {"this_property": ["The learned potential PET-OMAD, relaxation, and quasi-harmonic phonons in supercells (12-atom unit cell): 84 s on 4 vCPUs (AMD EPYC).", "The learned potential PET-MAD, relaxation, and quasi-harmonic phonons in supercells (12-atom unit cell): 2.2 min on 4 vCPUs (AMD EPYC).", "The learned potential PET-OMat, relaxation, and quasi-harmonic phonons in supercells (12-atom unit cell): 85 s on 4 vCPUs (AMD EPYC).", "r²SCAN single point, 34 runs: from 9 s (12 atoms, 256 k-points) to 37 s (24 atoms, 40 k-points) on 4 vCPUs (AMD EPYC), summing to 15 min.", "Together these used 82 vCPU-minutes."]}}